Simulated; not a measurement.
{"formula": "CdZnSe2", "space_group": "Pmn2_1", "property": "point defect", "of": {"defect": "N on Se's site", "site": ["Se", "2a", 0, 0.4351, 0.1325]}, "method": {"name": "HSE06 supercell at one k-point, with the atoms held where r²SCAN+rVV10 left them after a search in PBEsol, and corrected for its size", "program": "VASP 6.6.1, with our DFT code for the band gap and the permittivities, and pydefect 0.10.1 for the correction", "known_error": "Only two deep acceptors' levels were checked, which were 0.06 and 0.13 eV deeper than measured."}, "notes": ["Charges from +1 to −1 were calculated, in a supercell of 48 atoms whose images lie 9.9 Å apart. There, at one mean-value k-point, away from Γ, VASP relaxed eleven defect structures with PBEsol, and then, with r²SCAN+rVV10, the best at each charge that the defect held. A relaxation stops, often at its first step in the second functional, once it is predicted to gain under 4 meV more in the first or 8 meV in the second, and that gain is counted. One that runs out of steps may have up to 50 meV left. The size correction (after Kumagai and Oba) uses a static permittivity of 9.4 to 9.8 by axis. Of two sites it is on the one that is lowest at a charge of −1, by 0.06 eV in PBEsol. Its other charges were started only there, and on another site its levels may differ.", "Only the nearest neighbours are listed, so longer bonds may be left out.", "A shallow level's depth isn't the hybrid's own, since the model takes its mass and permittivity from the study in r²SCAN.", "The remaining notes are on the crystal's structure and ground state.", "The gap in r²SCAN+rVV10 is typically 20 to 30% too narrow, by our tests."], "caution": "Some of these results are doubtful; see the notes after them.", "values": {"host_band_gap_eV": 1.85, "stable_charges": [0, -1], "transition_levels": [{"charges": "0/-1", "above_valence_band_eV": 0.07, "below_conduction_band_eV": 1.78, "kind": "shallow acceptor"}]}, "structure": {"cell": {"a": 4.119, "b": 7.26, "c": 6.751}, "sites": [["Cd", "2a", 0, 0.0935, 0], ["Zn", "2a", 0, 0.4228, 0.4973], ["Se", "2a", 0, 0.1042, 0.6106], ["Se", "2a", 0, 0.4351, 0.1325]], "relaxed_in": "r²SCAN+rVV10", "starting_structure": "a calculated one from the Alexandria database"}, "ground_state": {"method": "r²SCAN+rVV10", "program": "our DFT code", "energy_above_hull_meV_per_atom": 17, "magnetic_order": "none"}, "notes_on_the_results": {"notes": ["VASP then ran HSE06 on two of the defect's structures and on the perfect cell, with the atoms held. Those are the states that were stable in r²SCAN or might become so, and the hybrid hasn't tested any other charge. The valence-band top is the perfect cell's highest level, moved by r²SCAN's step from its k-point to the true top, and the gap of 1.8 eV is HSE06's by our DFT code.", "As the Fermi level rises through the gap, the defect's charge goes from 0 to −1. (0/−1) is shallow: no deeper state of its hole was found, and a hydrogen-like model with a calculated band mass of 0.46 free-electron masses binds it by roughly 0.068 eV. No positive state was found to be stable in the gap.", "Counting from the valence-band top, the study from r²SCAN+rVV10's energies, in the same gap, has (0/−1) shallow, about 0.068 eV from the valence-band top by a hydrogen-like model.", "At a charge of −1, it has 3 Zn at 1.96 Å and 1 Cd at 2.21 Å, where Se had 3 Zn at 2.47 Å and 1 Cd at 2.64 Å.", "In HSE06 some of the charge is in a band at a charge of 0, so that state is left out.", "These further numbers aren't settled. A state at a charge of 0 isn't counted, since some of the charge is in a band. If it is counted, then by HSE06's own states, at 0 and −1, (0/−1) lies 0.09 eV above the valence-band top. The energy of so spread a hole depends on the cell. At its one k-point, the perfect crystal's highest filled level lies 0.22 eV below the valence-band top, and the hole gains up to 0.11 eV by exchange with itself.", "The remaining notes are on the crystal's structure and ground state.", "Another structure of this formula, one built by analogy in space group I-42d, lies 13 meV per atom below the crystal."]}, "run_times": {"this_property": ["Our DFT code, r²SCAN single point, 2 runs (8 atoms): 6 s (54 k-points) and 13 s (180 k-points) on 4 vCPUs (AMD EPYC).", "Our DFT code, r²SCAN single point with band energies, 3 runs (8 atoms): from 7 s (54 k-points, bands at 4 k-points) to 16 s (108 k-points, bands at 4 k-points) on 4 vCPUs (AMD EPYC), summing to 36 s.", "Our DFT code, HSE06 single point (8 atoms, 108 k-points): 83 s on 16 vCPUs (AMD EPYC).", "Our DFT code, r²SCAN DFPT Γ-point phonons, permittivity and Born charges with their ground state (8 atoms, 128 k-points, further k-points of its own for the field's response): 2.5 min on 16 vCPUs (AMD EPYC).", "pydefect, finite-size charge corrections, 12 runs: 2 s each on 4 vCPUs (AMD EPYC), summing to 24 s.", "Its runs, timed or not, include those on the perfect crystal, and the semilocal search for the defect's structures."]}}